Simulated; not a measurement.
{"formula": "Ba2NiMoO6", "space_group": "Fm-3m", "property": "band gap", "method": {"name": "HSE06, without phonons or spin–orbit coupling", "program": "dft", "known_error": "In our tests on 44 magnetic insulators of 3d metals, HSE06 missed the measured gap, mostly an edge of absorption, by 0.7 eV on average, and was usually too wide."}, "notes": ["Whether the gap is direct is judged in the zone of the magnetic cell, which is twice as large as the crystal's primitive cell and folds its bands.", "Excitations within a partly filled d shell can absorb light far below this gap.", "The remaining notes are on the crystal's structure and ground state.", "r²SCAN+U can choose the wrong magnetic order, or give one to a crystal that really has none."], "values": {"band_gap_eV": 3.65, "gap_type": "indirect", "least_direct_gap_eV": 3.77, "sizes_of_the_largest_moments_within_atomic_spheres_μB": {"Ni": 1.74}}, "measured": ["Measured: ordered moment 2.04 μB (for Ni, by neutron diffraction, on a powder)."], "structure": {"cell": {"a": 8.068}, "sites": [["Ba", "8c", 0.25, 0.25, 0.25], ["Ni", "4a", 0, 0, 0], ["Mo", "4b", 0.5, 0.5, 0.5], ["O", "24e", 0.2613, 0, 0]], "relaxed_in": "r²SCAN+U (U = 2.4 eV on Ni and 2.7 eV on Mo)", "starting_structure": "a measured one from the Crystallography Open Database"}, "ground_state": {"method": "r²SCAN+U", "program": "dft", "energy_above_hull_meV_per_atom": 0, "band_gap_eV": 2.76, "magnetic_order": "antiferromagnetic"}, "run_times": {"this_property": ["HSE06 single point (20 atoms, 32 k-points, spin-polarised): 63 s on 16 vCPUs (AMD EPYC)."]}}